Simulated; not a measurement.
{"formula": "LaMnAl11O19", "space_group": "P6_3mc", "property": "Bader charges", "method": {"name": "r²SCAN+U (U = 1.7 eV on Mn), with Bader's analysis of the density", "program": "our DFT code", "known_error": "In our tests on over 100 crystals, our DFT code's and VASP's mean charges of an element differed by 0.01 e in the median, and by about 0.3 e at most, in perchlorates, where our DFT code's match a calculation with all the electrons."}, "notes": ["Sites are numbered by element in the order of the structure's list, and are given only where an element's atoms differ by 0.05 e or more.", "A Bader charge is not an oxidation state: in a salt it's usually smaller, and in an alloy it also counts how the atoms share the space.", "Our own script averages the atoms' charges, and gives any maximum of the density on a bond between two like atoms of a non-metal or metalloid to those atoms.", "The remaining notes are on the crystal's structure and ground state.", "In our tests on oxides of divalent Mn or Ni, the gap in r²SCAN with a U was mostly too narrow, by up to 1.8 eV.", "r²SCAN+U can choose the wrong magnetic order, or give one to a crystal that really has none."], "values": {"mean_charges_e": {"La": 2.2, "Mn": 1.49, "Al": 2.58, "O": -1.69}, "charges_of_unlike_sites_e": {"O1": -1.71, "O2": -1.73, "O3": -1.67, "O4": -1.74, "O5": -1.66, "O6": -1.73, "O7": -1.66, "O8": -1.68, "O9": -1.68}, "mean_basin_volumes_Å3": {"La": 17.6, "Mn": 10.6, "Al": 3.2, "O": 12.5}}, "structure": {"cell": {"a": 5.602, "c": 22.21}, "sites": [["La", "2b", "1/3", "2/3", -0.0017], ["Mn", "2b", "1/3", "2/3", 0.2719], ["Al", "2a", 0, 0, 0.2499], ["Al", "2a", 0, 0, 0.4835], ["Al", "2b", "1/3", "2/3", 0.4352], ["Al", "2b", "1/3", "2/3", 0.5559], ["Al", "2b", "1/3", "2/3", 0.7219], ["Al", "6c", 0.1668, 0.8332, 0.8548], ["Al", "6c", 0.1683, 0.8317, 0.138], ["O", "2a", 0, 0, 0.1016], ["O", "2a", 0, 0, 0.4012], ["O", "2b", "1/3", "2/3", 0.1816], ["O", "2b", "1/3", "2/3", 0.8036], ["O", "6c", 0.145, 0.855, 0.3047], ["O", "6c", 0.1567, 0.8433, 0.6963], ["O", "6c", 0.1804, 0.8196, 0.4958], ["O", "6c", 0.4935, 0.5065, 0.8984], ["O", "6c", 0.4967, 0.5033, 0.0943]], "relaxed_in": "r²SCAN+U (U = 1.7 eV on Mn)", "starting_structure": "a guess, made by putting other elements into another crystal's structure, and relaxing or resizing it with learned potentials"}, "ground_state": {"method": "r²SCAN+U", "program": "our DFT code", "energy_above_hull_meV_per_atom": 0, "magnetic_order": "antiferromagnetic"}, "run_times": {"this_property": ["Our DFT code, r²SCAN+U single point with Bader charges (128 atoms, 48 k-points, spin-polarised): 8.7 min on 32 vCPUs (AMD EPYC)."]}}